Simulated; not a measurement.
{"formula": "SrWF5", "space_group": "C2/c", "property": "refractive index and optical absorption", "method": {"name": "r²SCAN+U by independent particles, moved to HSE06's gap, without excitons, local fields, phonons or spin–orbit coupling", "program": "dft", "known_error": "We have no test on magnets, and in our tests on 54 other crystals with direct gaps over 1.2 eV, it missed the refractive index measured below the gap by 3% on average."}, "notes": ["In a magnet one shift for all transitions is crude, and those within an ion's own shell, which colour many such crystals, are missing. If p, d or f levels of W form a band edge, spin–orbit coupling mixes them, which can brighten a weak or forbidden transition, though not one that parity forbids, and can shrink the spread between polarisations.", "Spin–orbit coupling, which is left out, may change the gap and this spectrum.", "The onsets share the error of HSE06's gap. In our one test on a magnet of a 4d or 5d metal HSE06's gap was about 2 eV wider than the measured one, and in 44 magnetic insulators of 3d metals it missed by 0.7 eV on average.", "The remaining notes are on the crystal's structure and ground state.", "The gap in r²SCAN+U may be too narrow, but a U on Mo or W can also open a gap in a crystal that is really a metal.", "The magnetic orders were compared without spin–orbit coupling, which is strong on W, and can change which is lowest.", "r²SCAN+U can choose the wrong magnetic order, or give one to a crystal that really has none."], "caution": "Some of these results are doubtful; see the notes after them.", "structure": {"cell": {"a": 9.651, "b": 7.013, "c": 8.029, "beta": 114.4}, "sites": [["Sr", "4e", 0, 0.4621, 0.25], ["W", "4a", 0, 0, 0], ["F", "4e", 0, 0.0935, 0.25], ["F", "8f", 0.0074, 0.295, 0.9741], ["F", "8f", 0.2318, 0.0222, 0.6186]], "relaxed_in": "r²SCAN+U (U = 3 eV on W)", "starting_structure": "a calculated one from the Alexandria database"}, "values": {"refractive_index_at_long_wavelengths": 1.5, "electronic_permittivity": 2.25, "refractive_index_at_589_nm": 1.51, "refractive_index_at_589_nm_by_polarisation": {"along b": 1.51, "at 3° from c": 1.51, "nearly perpendicular to the bc plane": 1.52}, "birefringence_at_long_wavelengths": 0.013, "birefringence_at_589_nm": 0.014, "abbe_number": 59, "onset_of_direct_absorption_at_1_per_μm_eV": 4.78, "onset_above_band_gap_eV": 1.63, "onset_of_direct_absorption_at_10_per_μm_eV": 8.13, "direct_absorption_at_589_nm_per_μm": 0, "efficiency_of_an_ideal_solar_cell_0.5_μm_thick_by_direct_absorption_percent": 0.0}, "ground_state": {"method": "r²SCAN+U", "program": "dft", "energy_above_hull_meV_per_atom": 48, "magnetic_order": "antiferromagnetic"}, "notes_on_the_results": {"notes": ["Every transition is moved down by 0.19 eV, which makes the least direct gap 3.19 eV, as in HSE06. The band gap in HSE06 is 3.15 eV, and without phonons nothing is absorbed between the two.", "The transition across r²SCAN+U's least direct gap, at Γ, is forbidden or nearly so: its Kane energy 2|p|²/m is under 0.01 eV. No transition at that point up to 3.0 eV higher has a mean Kane energy of 1 eV.", "Direct absorption that is under 1 per μm, but can still matter in a thick piece, begins at the least direct gap of 3.19 eV.", "Some polarisation reaches 1 per μm at 4.76 eV, but from 5.30 to 5.78 eV none does, and only at 5.92 eV do they all. The first polarisation lies at 9° from c and the last at 51° from a, 55° apart. In between, the strongest absorption falls back to 0.42 per μm, at 5.48 eV.", "Up to 10 eV, the mean ε₂, smoothed by 0.1 eV, has peaks of 0.21 at 5.1 eV and 1.9 at 8.9 eV.", "Sunlight (AM1.5G) offers 1.2 mA/cm² above the band gap of 3.15 eV, of which a film 500 nm thick on a mirror, with no reflection at its front, absorbs 0.0. With only the radiative loss of a perfect absorber with that gap, a film's efficiency would be 0.0%.", "A weaker band lies below the main absorption, and the onset at 1 per μm may be either's.", "The remaining notes are on the crystal's structure and ground state.", "The lowest calculated mixture of competing phases rests on the fitted energy of W, with which that metal's compounds are usually off by 0.1 eV for each of its atoms, and seldom by over 0.3. Alloys and other metal-rich compounds of W are left out in r²SCAN+U, and one of them might lower the mixture."]}, "run_times": {"this_property": ["HSE06 single point with band energies (14 atoms, 30 k-points, bands at 4 k-points, spin-polarised): 31 s on 16 vCPUs (AMD EPYC).", "PBEsol+U single point (14 atoms, 12 k-points, spin-polarised): 10 s on 4 vCPUs (AMD EPYC).", "HSE06 single point (14 atoms, 30 k-points, spin-polarised): 2.6 min on 16 vCPUs (AMD EPYC).", "r²SCAN+U single point with independent-particle optics, 2 runs (14 atoms, 192 k-points, spin-polarised): 68 s (1 k-point for the optics, 45 empty bands) and 38 min (70 empty bands, k·p interpolation between the k-points) on 16 vCPUs (AMD EPYC).", "Together these used 11 vCPU-hours."]}}